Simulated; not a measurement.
{"formula": "Cs2IrCl2F4", "space_group": "I4/mmm", "property": "Bader charges", "method": {"name": "r²SCAN+rVV10, with Bader's analysis of the density", "program": "our DFT code", "known_error": "In our tests on over 100 crystals, our DFT code's and VASP's mean charges of an element differed by 0.01 e in the median, and by about 0.3 e at most, in perchlorates, where our DFT code's match a calculation with all the electrons."}, "notes": ["A Bader charge is not an oxidation state: in a salt it's usually smaller, and in an alloy it also counts how the atoms share the space.", "Our own script averages the atoms' charges, and gives any maximum of the density on a bond between two like atoms of a non-metal or metalloid to those atoms.", "The values leave out spin–orbit coupling.", "The remaining notes are on the crystal's structure and ground state.", "Without a U, the gap in r²SCAN+rVV10 of a compound with moments on an open d shell can be several times too narrow.", "With spin–orbit coupling a gap in r²SCAN+rVV10 is usually too narrow, so it needn't be nearer the real one than the gap without.", "The magnetic orders were compared without spin–orbit coupling, which is strong on Ir, and can change which is lowest.", "r²SCAN+rVV10 can choose the wrong magnetic order, or give one to a crystal that really has none."], "caution": "The crystal's structure or ground state is in some doubt; see the notes after the results.", "structure": {"cell": {"a": 6.937, "c": 8.253}, "sites": [["Cs", "4d", 0, 0.5, 0.25], ["Ir", "2a", 0, 0, 0], ["Cl", "4e", 0, 0, 0.2838], ["F", "8h", 0.1972, 0.1972, 0]], "relaxed_in": "r²SCAN+rVV10", "starting_structure": "a calculated one from the Alexandria database"}, "values": {"mean_charges_e": {"Cs": 0.91, "Ir": 1.86, "Cl": -0.53, "F": -0.66}, "mean_basin_volumes_Å3": {"Cs": 34.0, "Ir": 12.5, "Cl": 28.8, "F": 15.1}}, "ground_state": {"method": "r²SCAN+rVV10", "program": "our DFT code", "energy_above_hull_meV_per_atom": 5, "magnetic_order": "ferromagnetic", "kind_of_order_is_decided_in_this_method": false}, "notes_on_the_results": {"notes": ["The remaining notes are on the crystal's structure and ground state.", "The magnetic order is undecided, since the lowest states are too close to rank with confidence.", "The gap depends on the order: in r²SCAN+rVV10 and on the same k-points, another state, with opposed spins and no net moment, has a gap that is 0.11 eV wider.", "Spin–orbit coupling takes the ground state's largest spin moment from 0.52 to 0.36 μB."]}, "run_times": {"this_property": ["Our DFT code, r²SCAN+rVV10 single point with Bader charges (9 atoms, 192 k-points, spin-polarised): 46 s on 4 vCPUs (Intel Xeon)."]}}